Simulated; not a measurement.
{"formula": "PuI2F4", "space_group": "P-1", "property": "magnetic ground state among collinear orders", "method": {"name": "r²SCAN+rVV10", "program": "dft", "known_error": "On compounds of Ce, Yb and the actinides in our tests, it told rightly whether a magnet has a net moment or is an antiferromagnet in 29 of 41, and gave moments to 30 of 43 that have no magnetic order."}, "notes": ["The moments are spins alone, and a site's is that within a sphere whose radius is about 0.4 of its atom's shortest bond.", "The values with spin–orbit coupling rest on a further run, with no atom moved and the spins started along c. All the others leave it out. A small change in an actinide's spin doesn't show that the coupling matters little.", "The polarisation is averaged over about 0.1 eV.", "A partly filled 5f shell has several states in r²SCAN, and a calculation can end in one that is up to 0.1 eV per atom above the lowest, with another gap and another ranking of the magnetic orders.", "The moments on plutonium are the spins alone, without the orbital moment, which opposes the spin and is usually as large or larger. The real moments on plutonium, and their order, may be quite different, or they may vanish.", "r²SCAN+rVV10 can give a metal moments that are too large, or that the real one lacks, and can choose the wrong order."], "caution": "Some of these results are doubtful; see the notes after them.", "structure": {"cell": {"a": 3.82, "b": 3.958, "c": 10.584, "alpha": 100.85, "beta": 90.8, "gamma": 91.93}, "sites": [["Pu", "1a", 0, 0, 0], ["I", "2i", 0.0087, 0.4603, 0.6219], ["F", "2i", -0.0251, 0.5536, 0.1169], ["F", "2i", 0.5016, 0.9694, 0.8811]], "relaxed_in": "r²SCAN+rVV10", "starting_structure": "a calculated one from the Alexandria database"}, "values": {"magnetic_order": "ferromagnetic", "kind_of_order_is_decided_in_this_method": false, "net_moment_μB_per_formula_unit": 4.31, "magnetisation_T": 0.32, "site_moments_μB": {"Pu": 3.85}, "spin_polarisation_at_fermi_level_percent": 79, "with_spin_orbit": {"sizes_of_spin_moments_μB": {"Pu": 3.67}, "net_spin_moment_μB_per_formula_unit": 4.12}, "without_it_on_the_same_k_points": {"sizes_of_spin_moments_μB": {"Pu": 3.84}, "net_spin_moment_μB_per_formula_unit": 4.28}, "list_of_orders": [{"order": "spins opposed in none of the Pu–Pu pairs at 3.82 Å, none at 3.95 Å and all at 10.58 Å", "energy_meV_per_magnetic_atom": -0.4}, {"order": "spins opposed in none of the Pu–Pu pairs at 3.82 Å, none at 3.95 Å and half at 10.58 Å", "energy_meV_per_magnetic_atom": -0.2}, {"order": "parallel spins", "energy_meV_per_magnetic_atom": 0}, {"order": "spins opposed in none of the Pu–Pu pairs at 3.82 Å, half at 3.95 Å and none at 10.58 Å", "energy_meV_per_magnetic_atom": 2.4}, {"order": "spins opposed in all of the Pu–Pu pairs at 3.82 Å, none at 3.95 Å and all at 10.58 Å", "energy_meV_per_magnetic_atom": 8.2}]}, "ground_state": {"method": "r²SCAN+rVV10", "program": "dft", "energy_above_hull_meV_per_atom": 87}, "notes_on_the_results": {"notes": ["By their coarse meshes of k-points, the list's energies can be several meV off.", "The magnetic order is undecided, since the lowest states are too close to rank with confidence. One of them has opposed spins and no net moment, and the values are for another.", "This is the lowest state found from 17 collinear starts. The list's distances and energies, per Pu, are from rougher runs with fewer k-points, on the structure relaxed from parallel spins. With the two compared states relaxed and with the full k-points, the best other state lies 0.1 meV per Pu higher. The list leaves out further states, from +3.0 up.", "It isn't a half-metal: the minority spin has a gap of 1.13 eV, but the Fermi level lies 0.28 eV below it. r²SCAN puts the filled 5f levels of plutonium too high and the empty ones too low, which can close a gap, and then makes its magnetic order and spin polarisation unreliable. Such salts are usually insulators, so the real crystal may well have a gap."]}}